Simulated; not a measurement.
{"formula": "Sr(NO3)2", "space_group": "Pa-3", "property": "the electronic permittivity and Born charges in a chosen functional, on the same structure", "method": {"name": "the electrons' response, starting from the crystal as relaxed in r²SCAN", "program": "our DFT code", "settings": {"functional": "hse06"}, "run_in": "HSE06", "as_run": ["Our DFT code calculated the response to a field by perturbation theory in HSE06, on the structure from r²SCAN."], "by_quantity": ["birefringence: HSE06, on the structure from r²SCAN, of the electrons alone, at long wavelengths; in size", "electronic permittivity: HSE06, on the structure from r²SCAN", "refractive index: HSE06, on the structure from r²SCAN, of the electrons alone, at long wavelengths"], "in_general": "Perturbation theory in the chosen functional, with no U, gives the electrons' response to a uniform field, with local fields and exchange and correlation. The structure and magnetic order stay the ground state's, so a difference between functionals is the electrons' alone. Against about 20 crystals' measurements, the mean permittivity in PBEsol was typically 10% high, in r²SCAN 4% high and in HSE06 2% off, more at narrow gaps. Our DFT code, or in a repeat VASP, gives the permittivity and the Born charges, and our own scripts impose the crystal's symmetry and the charges' sum rule, and take square roots for the indices."}, "notes": ["Our DFT code calculated the response to a field by perturbation theory in HSE06, on the structure from r²SCAN."], "values": {"electronic_permittivity_in_HSE06": 2.42, "refractive_index_in_HSE06": 1.555, "birefringence_in_HSE06": 0}, "structure": {"cell": {"a": 7.768}, "sites": [["Sr", "4a", 0, 0, 0], ["N", "8c", 0.3411, 0.3411, 0.3411], ["O", "24d", 0.0275, 0.7298, 0.7805]], "relaxed_in": "r²SCAN", "starting_structure": "a measured one from the Crystallography Open Database"}, "notes_on_the_results": {"notes": ["Electronic permittivity ε∞, with the ions held: 2.42. Well below the gap and above the vibrations, the mean gives a refractive index of 1.555.", "Born charges in e, as means over directions: Sr +2.49 (principal values +2.10, +2.69 and +2.69), N +2.01 (principal values +0.30, +2.87 and +2.87), O −1.09 (principal values −1.90, −0.99 and −0.36)."]}, "run_times": {"this_calculation": ["Our DFT code, HSE06 single point (36 atoms, 2×2×2 k-mesh): 40 s on 16 vCPUs (AMD EPYC).", "Our DFT code, HSE06 DFPT permittivity and Born charges with their ground state (36 atoms, 2×2×2 k-mesh): 2.5 min on 16 vCPUs (AMD EPYC).", "Together these used 50 vCPU-minutes."]}}